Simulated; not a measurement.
{"formula": "(C6H8N2)(C6I2F4)", "space_group": "P-1", "property": "Bader charges", "method": {"name": "r²SCAN+rVV10, with Bader's analysis of the density", "program": "our DFT code", "known_error": "In our tests on over 100 crystals, our DFT code's and VASP's mean charges of an element differed by 0.01 e in the median, and by about 0.3 e at most, in perchlorates, where our DFT code's match a calculation with all the electrons."}, "notes": ["Sites are numbered by element in the order of the structure's list, and are given only where an element's atoms differ by 0.05 e or more.", "A Bader charge is not an oxidation state: in a salt it's usually smaller, and in an alloy it also counts how the atoms share the space.", "Our own script averages the atoms' charges, and gives any maximum of the density on a bond between two like atoms of a non-metal or metalloid to those atoms.", "The values leave out spin–orbit coupling.", "The remaining notes are on the crystal's structure and ground state.", "In a crystal of molecules, the gap in r²SCAN+rVV10 was typically 35 to 45% narrower than by G₀W₀ in our tests."], "structure": {"cell": {"a": 5.631, "b": 6.224, "c": 10.227, "alpha": 85.41, "beta": 76.67, "gamma": 77.61}, "sites": [["C", "2i", 0.0625, 0.2841, 0.0427], ["C", "2i", 0.0816, 0.1625, 0.5464], ["C", "2i", 0.1297, 0.9141, 0.3843], ["C", "2i", 0.1745, 0.5971, 0.905], ["C", "2i", 0.1739, 0.3354, 0.6015], ["C", "2i", 0.2337, 0.38, 0.9497], ["H", "2i", 0.0265, 0.4322, 0.6753], ["H", "2i", 0.2352, 0.8449, 0.2891], ["H", "2i", 0.2494, 0.4449, 0.5214], ["H", "2i", 0.3249, 0.2585, 0.6513], ["N", "2i", 0.2097, 0.0739, 0.4296], ["I", "2i", 0.4308, 0.7381, 0.7596], ["F", "2i", 0.1318, 0.0748, 0.0823], ["F", "2i", 0.4602, 0.2577, 0.9039]], "relaxed_in": "r²SCAN+rVV10", "starting_structure": "a measured one from the Crystallography Open Database"}, "values": {"mean_charges_e": {"C": 0.36, "H": 0.06, "N": -1.3, "I": 0.29, "F": -0.68}, "charges_of_unlike_sites_e": {"C1": 0.61, "C2": 0.56, "C3": 0.56, "C4": -0.16, "C5": -0.02, "C6": 0.6, "H1": 0.04, "H2": 0.1, "H3": 0.04, "H4": 0.05}, "mean_basin_volumes_Å3": {"C": 9.3, "H": 6.6, "N": 15.2, "I": 41.6, "F": 14.8}}, "ground_state": {"method": "r²SCAN+rVV10", "program": "our DFT code", "energy_above_hull_meV_per_atom": 361, "magnetic_order": "none"}, "run_times": {"this_property": ["Our DFT code, r²SCAN+rVV10 single point with Bader charges (28 atoms, 140 k-points): 26 s on 16 vCPUs (AMD EPYC)."]}}